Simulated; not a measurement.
{"formula": "Ba2InSbO6", "space_group": "Fm-3m", "property": "spin–orbit splittings at the band edges", "method": {"name": "r²SCAN with spin–orbit coupling", "program": "dft", "known_error": "In our tests on 11 semiconductors with no atom heavier than tellurium, r²SCAN's split-off energies were typically 5% under the measured ones (in Carrier and Wei, arXiv:cond-mat/0403409), while its gaps are usually too narrow, and its spin splittings have had only one test against measurement (Sakano et al., arXiv:1205.3005)."}, "notes": ["The bands, and so the gap, were made self-consistent with spin–orbit coupling, with no atom moved.", "The crystal has an inversion, which with time reversal keeps every level twofold, so no band's spins are split.", "The remaining notes are on the crystal's structure and ground state.", "The gap of an oxide of Zn, Cd, In or tetravalent Sn in r²SCAN is often half the real one."], "structure": {"cell": {"a": 8.291}, "sites": [["Ba", "8c", 0.25, 0.25, 0.25], ["In", "4a", 0, 0, 0], ["Sb", "4b", 0.5, 0.5, 0.5], ["O", "24e", 0.26, 0, 0]], "relaxed_in": "r²SCAN", "starting_structure": "a calculated one from the Materials Cloud three-dimensional crystals database, as copied in the data set Massive Atomic Diversity"}, "values": {"r²SCAN_gap_without_the_coupling_eV": 1.66, "r²SCAN_gap_with_the_coupling_eV": 1.66, "valence_top_at": "Γ", "conduction_bottom_at": "Γ", "valence_split_off_energy_eV": 0.018, "valence_spin_splitting_meV": 0, "valence_spin_splitting_coefficient_α_eV_Å": 0, "conduction_spin_splitting_meV": 0, "conduction_spin_splitting_coefficient_α_eV_Å": 0}, "ground_state": {"method": "r²SCAN", "program": "dft", "energy_above_hull_meV_per_atom": 0, "magnetic_order": "none"}, "notes_on_the_results": {"notes": ["Without the coupling, the valence edge at Γ is a threefold level. With it, the edge there is fourfold, counting spins, and a twofold level lies 18 meV lower, which is the split-off energy.", "Without the coupling, the conduction edge isn't a threefold level that lies clear of the other bands, so it gets no split-off energy."]}, "run_times": {"this_property": ["r²SCAN+SOC single point with band energies (10 atoms, 4×4×4 k-mesh, with a search for the band edges): 27 s on 16 vCPUs (Intel Xeon)."]}}